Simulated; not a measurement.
{"formula": "NbFe4Au", "space_group": "F-43m", "property": "orbital make-up of the electronic states", "method": {"name": "r²SCAN, with Löwdin's projections of the states", "program": "our DFT code", "known_error": "In our tests on 61 crystals, our DFT code and VASP agreed within 0.05 eV on a centre and 1 point on a share nine times in ten, but another choice of orbitals often changes a share by 10 to 60% of itself, and typically moves a centre by 0.1 eV, or by 0.3 for an early metal's d and 0.7 for a metal's p."}, "notes": ["Our DFT code projects the states on free atoms' orbitals, made orthogonal by Löwdin's method, and our own script averages over energy, so counts and shares are approximate.", "A shell's centre is the mean energy of the middle 80% of its filled states, over all its element's atoms, and its marks are the means around their 10% and 90% points. Its count includes its share of the bonds, so a formally empty shell has one too.", "Energies are from the Fermi level, and states are counted down to −12 eV, or −17 for Nb 4d. A shell may have gaps between its marks, so its centre is a mean and needn't be a level. Weight in a distant band can pull a mark far out, and the centre too.", "Densities of states are of both spins, and are converged to about 5%, except beside narrow peaks and in dips. Those at the Fermi level are averaged over about 0.1 eV, so beside a steep edge they take in its tail.", "The rest of the states lies in shells that aren't named, such as most elements' outer s, or in no orbital, as between the atoms. Most metals' empty p shells aren't projected on, so their neighbours' counts and shares take in part of that weight.", "These states are calculated without spin–orbit coupling, which would split Au 5d.", "The remaining notes are on the crystal's structure and ground state.", "r²SCAN puts the magnetic metals Cr, Fe and Co too low in energy beside many of their compounds, so one that has been made can seem unstable, most of all where that element is among its competing phases.", "r²SCAN can give a metal moments that are too large, or that the real one lacks, and can choose the wrong order."], "structure": {"cell": {"a": 6.87}, "sites": [["Nb", "4a", 0, 0, 0], ["Fe", "16e", 0.6261, 0.6261, 0.6261], ["Au", "4c", 0.25, 0.25, 0.25]], "relaxed_in": "r²SCAN", "starting_structure": "a calculated one from the Open Quantum Materials Database"}, "values": {"filled_shells": {"Nb 4d": {"electrons_per_atom": 4.4, "centre_eV": -2.6, "lower_mark_eV": -5.8, "upper_mark_eV": -0.5}, "Fe 3d": {"electrons_per_atom": 6.8, "centre_eV": -2.61, "lower_mark_eV": -4.7, "upper_mark_eV": -0.9}, "Au 5d": {"electrons_per_atom": 9.6, "centre_eV": -5.37, "lower_mark_eV": -6.2, "upper_mark_eV": -2.8}}, "states_at_the_fermi_level_per_eV_per_atom": 0.95, "mean_states_per_eV_per_atom_in_ranges_from_the_fermi_level": {"−1.5 to 0 eV": 0.96, "−0.3 to 0 eV": 0.65, "0 to 0.3 eV": 0.86, "0 to 1.5 eV": 0.67}, "shares_at_the_fermi_level_percent": {"Fe 3d": 65, "Nb 4d": 19, "Au 5d": 3, "the rest": 12}, "states_at_the_fermi_level_per_eV_per_atom_of_its_element": {"Nb 4d": 1.1, "Fe 3d": 0.93, "Au 5d": 0.16}}, "ground_state": {"method": "r²SCAN", "program": "our DFT code", "energy_above_hull_meV_per_atom": 35, "magnetic_order": "ferrimagnetic"}, "notes_on_the_results": {"notes": ["Within 1.5 eV of the Fermi level the density of states, per eV and atom and averaged over about 0.1 eV, is highest (1.63) at −1.35 eV. Within 1.5 eV of the Fermi level it is lowest (0.29) at +0.45 eV."]}, "run_times": {"this_property": ["Our DFT code, r²SCAN single point with density of states (6 atoms, 9×9×9 k-mesh, 17×17×17 k-mesh for the density of states, spin-polarised): 67 s on 4 vCPUs (AMD EPYC)."]}}